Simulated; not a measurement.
{"material": "amorphous Al₀.₆Mg₀.₄O₁.₃ on 4H-SiC", "family": "amorphous insulators on GaN and silicon carbide", "design": {"channel": "4H-SiC", "host": "Al", "guest": "Mg", "share": 0.4, "nitrogen": 0}, "what": "one periodic stack of amorphous Al₀.₆Mg₀.₄O₁.₃ and 4H-SiC(0001), with two interfaces", "formula": "Al30Mg20C120H24O77Si120", "method": "Quenched from the melt with the learned potential PET-MAD, and partly relaxed in r²SCAN with the channel's inner planes held. The barriers use this stack's line-up, HSE06 edges for the channel, and dielectric-dependent PBE0 edges for the vibrating glass. The channel is two mirrored halves, whose backs are capped with hydrogen and face each other across a gap.", "check_against_measurements": {"summary": "Barriers for holes were compared with 18 photoemission values from three groups, mostly of simple oxides on GaN. A change of insulator within one group's values was 0.63 eV off, against 1.03 eV for predicting no change, but among the metal oxides alone it was hardly better than predicting no change. Barriers for electrons failed the same check (1.6 eV off, no better than no change), and oxynitrides, the interface's own dipole and the other properties are unchecked.", "properties": {"barrier for holes": {"bar": "missed, with an error in a change of 0.63 eV, where 0.5 was allowed and predicting no change gives 1.03", "least_change_taken_as_resolved": "0.65 eV"}}, "failed": {"barrier for electrons": "an error in a change of 1.63 eV, against a bar of 0.50 and 1.60 for predicting no change"}}, "known_limit": "Against 12 measured cases on GaN and SiC, ten of this method's conduction edges were within about 0.8 eV, as often high as low. MgO's was about 3 eV too low, and that of an oxide of Al and Ti 1.5 eV too high. So a change in the barrier for electrons between insulators was no better than predicting none.", "caveats": ["By our own rule, a cell is partly crystallised if its cations' strongest Bragg peak is over half a perfect crystal's. Glassy ones have 0.15 to 0.4 of it, and some lie between.", "The hybrid's gaps of these glasses can miss those of real films by about 2 eV either way. Silica's is 9.9 eV against a measured 8.9 (Afanas'ev and Stesmans, 2000), and MgO's barriers on GaN are 2.3 eV for holes and 0.1 for electrons, against a measured 1.2 and 2.8 (Supardan and colleagues, 2019)."], "against_photoemission": "This very pair wasn't compared. In the check's Al₂O₃ on 4H-SiC, the insulator's conduction edge over the channel's valence edge is 0.82 eV below one group's measured value, and the barrier for holes is 0.71 eV above one group's measured value. This design may miss by another amount.", "quench_ps": 13.8, "partly_crystallised": false, "strongest_bragg_peak_of_the_cations": 0.344, "barriers_ev": {"electrons": 0.676, "holes": 3.04}, "r2scan_gap_at_one_k_point_ev": 2.666, "largest_force_left_ev_angstrom": 0.096, "structure_from_learned_potential": {"lattice_angstrom": [[9.228, 5.328, 0.0], [-9.228, 5.328, 0.0], [0.0, 0.0, 44.254]], "sites_fractional": [["Si", 0.0012, 0.5078, 0.6201], ["Si", 0.1649, 0.8399, 0.6205], ["Si", 0.9997, 0.0055, 0.6186], ["Si", 0.1677, 0.3403, 0.6198], ["Si", 0.3369, 0.677, 0.6197], ["Si", 0.3344, 0.1722, 0.6205], ["Si", 0.503, 0.509, 0.6192], ["Si", 0.6693, 0.8402, 0.6173], ["Si", 0.5015, 0.0051, 0.6197], ["Si", 0.6674, 0.3375, 0.6194], ["Si", 0.8338, 0.6746, 0.6192], ["Si", 0.8333, 0.1716, 0.6182], ["C", 0.1681, 0.6737, 0.606], ["C", 0.3338, 0.0045, 0.6062], ["C", 0.1679, 0.1723, 0.6057], ["C", 0.3347, 0.5072, 0.6059], ["C", 0.5018, 0.8399, 0.6048], ["C", 0.5007, 0.339, 0.6059], ["C", 0.6681, 0.6724, 0.6044], ["C", 0.8353, 0.0065, 0.6041], ["C", 0.6665, 0.171, 0.605], ["C", 0.8337, 0.506, 0.6058], ["C", 0.0004, 0.8389, 0.6051], ["C", 0.0006, 0.3397, 0.6056], ["Si", 0.1669, 0.6679, 0.5628], ["Si", 0.3332, 0.0006, 0.5629], ["Si", 0.167, 0.1676, 0.5626], ["Si", 0.3334, 0.5012, 0.5626], ["Si", 0.4999, 0.8343, 0.5621], ["Si", 0.4999, 0.3341, 0.5627], ["Si", 0.6669, 0.6672, 0.5619], ["Si", 0.8338, 0.0011, 0.5618], ["Si", 0.6663, 0.1672, 0.5622], ["Si", 0.8334, 0.501, 0.5626], ["Si", 0.0002, 0.8341, 0.5623], ["Si", 0.0002, 0.3345, 0.5625], ["C", 0.1667, 0.5, 0.5482], ["C", 0.3333, 0.8333, 0.5482], ["C", 0.1667, 1.0, 0.5482], ["C", 0.3333, 0.3333, 0.5482], ["C", 0.5, 0.6667, 0.5482], ["C", 0.5, 0.1667, 0.5482], ["C", 0.6667, 0.5, 0.5482], ["C", 0.8333, 0.8333, 0.5482], ["C", 0.6667, 1.0, 0.5482], ["C", 0.8333, 0.3333, 0.5482], ["C", 0.0, 0.6667, 0.5482], ["C", 0.0, 0.1667, 0.5482], ["Si", 0.1667, 0.5, 0.5055], ["Si", 0.3333, 0.8333, 0.5055], ["Si", 0.1667, 1.0, 0.5055], ["Si", 0.3333, 0.3333, 0.5055], ["Si", 0.5, 0.6667, 0.5055], ["Si", 0.5, 0.1667, 0.5055], ["Si", 0.6667, 0.5, 0.5055], ["Si", 0.8333, 0.8333, 0.5055], ["Si", 0.6667, 1.0, 0.5055], ["Si", 0.8333, 0.3333, 0.5055], ["Si", 0.0, 0.6667, 0.5055], ["Si", 0.0, 0.1667, 0.5055], ["C", 0.1667, 0.6667, 0.4912], ["C", 0.3333, 0.0, 0.4912], ["C", 0.1667, 0.1667, 0.4912], ["C", 0.3333, 0.5, 0.4912], ["C", 0.5, 0.8333, 0.4912], ["C", 0.5, 0.3333, 0.4912], ["C", 0.6667, 0.6667, 0.4912], ["C", 0.8333, 0.0, 0.4912], ["C", 0.6667, 0.1667, 0.4912], ["C", 0.8333, 0.5, 0.4912], ["C", 0.0, 0.8333, 0.4912], ["C", 0.0, 0.3333, 0.4912], ["Si", 0.1667, 0.6667, 0.4485], ["Si", 0.3333, 0.0, 0.4485], ["Si", 0.1667, 0.1667, 0.4485], ["Si", 0.3333, 0.5, 0.4485], ["Si", 0.5, 0.8333, 0.4485], ["Si", 0.5, 0.3333, 0.4485], ["Si", 0.6667, 0.6667, 0.4485], ["Si", 0.8333, 0.0, 0.4485], ["Si", 0.6667, 0.1667, 0.4485], ["Si", 0.8333, 0.5, 0.4485], ["Si", 0.0, 0.8333, 0.4485], ["Si", 0.0, 0.3333, 0.4485], ["C", 1.0, 0.5, 0.4345], ["C", 0.1667, 0.8333, 0.4345], ["C", 0.0, 0.0, 0.4345], ["C", 0.1667, 0.3333, 0.4345], ["C", 0.3333, 0.6667, 0.4345], ["C", 0.3333, 0.1667, 0.4345], ["C", 0.5, 0.5, 0.4345], ["C", 0.6667, 0.8333, 0.4345], ["C", 0.5, 1.0, 0.4345], ["C", 0.6667, 0.3333, 0.4345], ["C", 0.8333, 0.6667, 0.4345], ["C", 0.8333, 0.1667, 0.4345], ["Si", 1.0, 0.5, 0.3917], ["Si", 0.1667, 0.8333, 0.3917], ["Si", 0.0, 0.0, 0.3917], ["Si", 0.1667, 0.3333, 0.3917], ["Si", 0.3333, 0.6667, 0.3917], ["Si", 0.3333, 0.1667, 0.3917], ["Si", 0.5, 0.5, 0.3917], ["Si", 0.6667, 0.8333, 0.3917], ["Si", 0.5, 1.0, 0.3917], ["Si", 0.6667, 0.3333, 0.3917], ["Si", 0.8333, 0.6667, 0.3917], ["Si", 0.8333, 0.1667, 0.3917], ["C", 0.1667, 0.6667, 0.3774], ["C", 0.3333, 0.0, 0.3774], ["C", 0.1667, 0.1667, 0.3774], ["C", 0.3333, 0.5, 0.3774], ["C", 0.5, 0.8333, 0.3774], ["C", 0.5, 0.3333, 0.3774], ["C", 0.6667, 0.6667, 0.3774], ["C", 0.8333, 0.0, 0.3774], ["C", 0.6667, 0.1667, 0.3774], ["C", 0.8333, 0.5, 0.3774], ["C", 0.0, 0.8333, 0.3774], ["C", 0.0, 0.3333, 0.3774], ["H", 0.1667, 0.6667, 0.3532], ["H", 0.3333, 0.0, 0.3532], ["H", 0.1667, 0.1667, 0.3532], ["H", 0.3333, 0.5, 0.3532], ["H", 0.5, 0.8333, 0.3532], ["H", 0.5, 0.3333, 0.3532], ["H", 0.6667, 0.6667, 0.3532], ["H", 0.8333, 0.0, 0.3532], ["H", 0.6667, 0.1667, 0.3532], ["H", 0.8333, 0.5, 0.3532], ["H", 0.0, 0.8333, 0.3532], ["H", 0.0, 0.3333, 0.3532], ["Si", 0.0008, 0.4966, 0.9986], ["Si", 0.1649, 0.8294, 0.0001], ["Si", 0.9963, 0.9997, 0.9974], ["Si", 0.1679, 0.3347, 0.9992], ["Si", 0.3337, 0.6734, 0.9995], ["Si", 0.3313, 0.165, 0.9983], ["Si", 0.4954, 0.4965, 0.9998], ["Si", 0.6645, 0.8324, 0.0004], ["Si", 0.5019, 0.0042, 0.0008], ["Si", 0.6649, 0.3345, 0.001], ["Si", 0.8313, 0.6642, 0.999], ["Si", 0.8317, 0.1698, 0.001], ["C", 0.165, 0.6648, 0.0141], ["C", 0.3313, 0.9993, 0.0131], ["C", 0.1645, 0.1647, 0.0129], ["C", 0.3336, 0.5042, 0.0132], ["C", 0.5, 0.8358, 0.0148], ["C", 0.4963, 0.3317, 0.0143], ["C", 0.6648, 0.6637, 0.0132], ["C", 0.8325, 0.0002, 0.0136], ["C", 0.6656, 0.1698, 0.0152], ["C", 0.8345, 0.5006, 0.0135], ["C", 0.9978, 0.8329, 0.0124], ["C", 0.0017, 0.3335, 0.0142], ["Si", 0.1664, 0.6661, 0.0568], ["Si", 0.3328, 0.0001, 0.0565], ["Si", 0.1659, 0.166, 0.0561], ["Si", 0.3335, 0.501, 0.0565], ["Si", 0.4999, 0.8337, 0.0571], ["Si", 0.4989, 0.3328, 0.0569], ["Si", 0.6662, 0.6658, 0.0566], ["Si", 0.8337, 0.0002, 0.0566], ["Si", 0.6664, 0.1672, 0.0574], ["Si", 0.8339, 0.5003, 0.0566], ["Si", 0.9994, 0.8334, 0.0563], ["Si", 0.0007, 0.3336, 0.0568], ["C", 0.1667, 0.5, 0.071], ["C", 0.3333, 0.8333, 0.071], ["C", 0.1667, 1.0, 0.071], ["C", 0.3333, 0.3333, 0.071], ["C", 0.5, 0.6667, 0.071], ["C", 0.5, 0.1667, 0.071], ["C", 0.6667, 0.5, 0.071], ["C", 0.8333, 0.8333, 0.071], ["C", 0.6667, 1.0, 0.071], ["C", 0.8333, 0.3333, 0.071], ["C", 0.0, 0.6667, 0.071], ["C", 0.0, 0.1667, 0.071], ["Si", 0.1667, 0.5, 0.1138], ["Si", 0.3333, 0.8333, 0.1138], ["Si", 0.1667, 1.0, 0.1138], ["Si", 0.3333, 0.3333, 0.1138], ["Si", 0.5, 0.6667, 0.1138], ["Si", 0.5, 0.1667, 0.1138], ["Si", 0.6667, 0.5, 0.1138], ["Si", 0.8333, 0.8333, 0.1138], ["Si", 0.6667, 1.0, 0.1138], ["Si", 0.8333, 0.3333, 0.1138], ["Si", 0.0, 0.6667, 0.1138], ["Si", 0.0, 0.1667, 0.1138], ["C", 0.1667, 0.6667, 0.128], ["C", 0.3333, 0.0, 0.128], ["C", 0.1667, 0.1667, 0.128], ["C", 0.3333, 0.5, 0.128], ["C", 0.5, 0.8333, 0.128], ["C", 0.5, 0.3333, 0.128], ["C", 0.6667, 0.6667, 0.128], ["C", 0.8333, 0.0, 0.128], ["C", 0.6667, 0.1667, 0.128], ["C", 0.8333, 0.5, 0.128], ["C", 0.0, 0.8333, 0.128], ["C", 0.0, 0.3333, 0.128], ["Si", 0.1667, 0.6667, 0.1707], ["Si", 0.3333, 0.0, 0.1707], ["Si", 0.1667, 0.1667, 0.1707], ["Si", 0.3333, 0.5, 0.1707], ["Si", 0.5, 0.8333, 0.1707], ["Si", 0.5, 0.3333, 0.1707], ["Si", 0.6667, 0.6667, 0.1707], ["Si", 0.8333, 0.0, 0.1707], ["Si", 0.6667, 0.1667, 0.1707], ["Si", 0.8333, 0.5, 0.1707], ["Si", 0.0, 0.8333, 0.1707], ["Si", 0.0, 0.3333, 0.1707], ["C", 1.0, 0.5, 0.1848], ["C", 0.1667, 0.8333, 0.1848], ["C", 0.0, 0.0, 0.1848], ["C", 0.1667, 0.3333, 0.1848], ["C", 0.3333, 0.6667, 0.1848], ["C", 0.3333, 0.1667, 0.1848], ["C", 0.5, 0.5, 0.1848], ["C", 0.6667, 0.8333, 0.1848], ["C", 0.5, 1.0, 0.1848], ["C", 0.6667, 0.3333, 0.1848], ["C", 0.8333, 0.6667, 0.1848], ["C", 0.8333, 0.1667, 0.1848], ["Si", 1.0, 0.5, 0.2276], ["Si", 0.1667, 0.8333, 0.2276], ["Si", 0.0, 0.0, 0.2276], ["Si", 0.1667, 0.3333, 0.2276], ["Si", 0.3333, 0.6667, 0.2276], ["Si", 0.3333, 0.1667, 0.2276], ["Si", 0.5, 0.5, 0.2276], ["Si", 0.6667, 0.8333, 0.2276], ["Si", 0.5, 1.0, 0.2276], ["Si", 0.6667, 0.3333, 0.2276], ["Si", 0.8333, 0.6667, 0.2276], ["Si", 0.8333, 0.1667, 0.2276], ["C", 0.1667, 0.6667, 0.2418], ["C", 0.3333, 0.0, 0.2418], ["C", 0.1667, 0.1667, 0.2418], ["C", 0.3333, 0.5, 0.2418], ["C", 0.5, 0.8333, 0.2418], ["C", 0.5, 0.3333, 0.2418], ["C", 0.6667, 0.6667, 0.2418], ["C", 0.8333, 0.0, 0.2418], ["C", 0.6667, 0.1667, 0.2418], ["C", 0.8333, 0.5, 0.2418], ["C", 0.0, 0.8333, 0.2418], ["C", 0.0, 0.3333, 0.2418], ["H", 0.1667, 0.6667, 0.266], ["H", 0.3333, 0.0, 0.266], ["H", 0.1667, 0.1667, 0.266], ["H", 0.3333, 0.5, 0.266], ["H", 0.5, 0.8333, 0.266], ["H", 0.5, 0.3333, 0.266], ["H", 0.6667, 0.6667, 0.266], ["H", 0.8333, 0.0, 0.266], ["H", 0.6667, 0.1667, 0.266], ["H", 0.8333, 0.5, 0.266], ["H", 0.0, 0.8333, 0.266], ["H", 0.0, 0.3333, 0.266], ["Mg", 0.8709, 0.0695, 0.9375], ["O", 0.6706, 0.0061, 0.6988], ["O", 0.6679, 0.5388, 0.7043], ["O", 0.6758, 0.9961, 0.9191], ["O", 0.3447, 0.7077, 0.9622], ["O", 0.7163, 0.6056, 0.804], ["Mg", 0.1661, 0.1757, 0.6832], ["Al", 0.9722, 0.7053, 0.7464], ["O", 0.1895, 0.3413, 0.9627], ["Al", 0.1685, 0.2086, 0.8001], ["Al", 0.9951, 0.8517, 0.6852], ["O", 0.8229, 0.0476, 0.7561], ["Mg", 0.8489, 0.3646, 0.7456], ["Mg", 0.6643, 0.5439, 0.75], ["O", 0.1784, 0.8754, 0.9068], ["O", 0.1765, 0.5242, 0.7055], ["O", 0.3544, 0.9152, 0.815], ["Al", 0.7914, 0.7844, 0.7897], ["Al", 0.7296, 0.29, 0.8752], ["O", 0.8237, 0.1785, 0.9649], ["Al", 0.9367, 0.8767, 0.8551], ["O", 0.3351, 0.1748, 0.6576], ["Al", 0.662, 0.4935, 0.9455], ["Mg", 0.1495, 0.9907, 0.7568], ["Al", 0.0224, 0.3615, 0.8358], ["Mg", 0.3905, 0.6443, 0.8593], ["O", 0.9725, 0.0572, 0.8681], ["Mg", 0.8291, 0.5125, 0.6841], ["O", 0.1609, 0.2016, 0.7576], ["O", 0.102, 0.6074, 0.9091], ["O", 0.9895, 0.0035, 0.6562], ["Al", 0.5166, 0.195, 0.7443], ["O", 0.5256, 0.1847, 0.7042], ["O", 0.3333, 0.1738, 0.9608], ["O", 0.4035, 0.8316, 0.914], ["Al", 0.991, 0.1825, 0.7425], ["O", 0.1685, 0.3456, 0.6568], ["Al", 0.0926, 0.2297, 0.8882], ["O", 0.5076, 0.0055, 0.6574], ["O", 0.6794, 0.0221, 0.8116], ["O", 0.2632, 0.2519, 0.905], ["O", 0.8244, 0.3322, 0.7024], ["O", 0.6776, 0.8468, 0.6544], ["O", 0.5138, 0.01, 0.9637], ["O", 0.5147, 0.5258, 0.6565], ["O", 0.3451, 0.846, 0.7069], ["O", 0.3192, 0.1315, 0.8555], ["Mg", 0.343, 0.5209, 0.6837], ["Mg", 0.3317, 0.0919, 0.8975], ["Al", 0.9872, 0.4219, 0.9252], ["O", 0.3288, 0.3554, 0.8117], ["Mg", 0.8224, 0.502, 0.8128], ["O", 0.4982, 0.3448, 0.7546], ["Mg", 0.0052, 0.8306, 0.9401], ["O", 0.0087, 0.2111, 0.8125], ["Al", 0.834, 0.0138, 0.6789], ["O", 0.8117, 0.3507, 0.9104], ["O", 0.8444, 0.2334, 0.8528], ["O", 0.2735, 0.6745, 0.7655], ["O", 0.6697, 0.2064, 0.7623], ["O", 0.988, 0.6953, 0.7061], ["O", 0.5069, 0.5357, 0.8586], ["O", 0.143, 0.7972, 0.7619], ["O", 0.6527, 0.8283, 0.9637], ["Al", 0.2492, 0.9931, 0.829], ["O", 0.5414, 0.8654, 0.8604], ["O", 0.002, 0.515, 0.6572], ["Al", 0.6743, 0.5513, 0.8741], ["O", 0.1565, 0.8151, 0.9628], ["O", 0.8316, 0.6857, 0.6568], ["O", 0.4917, 0.4745, 0.9614], ["O", 0.1521, 0.8433, 0.6579], ["Al", 0.34, 0.343, 0.7438], ["Mg", 0.1633, 0.6841, 0.6843], ["Mg", 0.5056, 0.3505, 0.6836], ["O", 0.6677, 0.3299, 0.6566], ["Mg", 0.1874, 0.6926, 0.8088], ["O", 0.1412, 0.9971, 0.7061], ["O", 0.1644, 0.0434, 0.8016], ["O", 0.0076, 0.4967, 0.8163], ["Mg", 0.0057, 0.352, 0.6829], ["O", 0.0033, 0.2644, 0.9161], ["O", 0.9184, 0.827, 0.7606], ["Al", 0.1382, 0.7411, 0.8772], ["O", 0.3312, 0.342, 0.7047], ["O", 0.846, 0.9008, 0.8222], ["O", 0.9831, 0.1627, 0.7028], ["Mg", 0.6938, 0.8679, 0.7304], ["O", 0.6618, 0.3424, 0.9635], ["O", 0.5172, 0.8902, 0.7597], ["Al", 0.4546, 0.6964, 0.7704], ["O", 0.634, 0.7211, 0.764], ["Al", 0.4945, 0.8493, 0.6835], ["Al", 0.6759, 0.0524, 0.7726], ["Mg", 0.5122, 0.5369, 0.8142], ["O", 0.5282, 0.7122, 0.7011], ["O", 0.0259, 0.358, 0.7527], ["O", 0.8464, 0.5328, 0.7603], ["Mg", 0.6763, 0.1892, 0.939], ["O", 0.7226, 0.4286, 0.8537], ["O", 0.3484, 0.6962, 0.6571], ["O", 0.4549, 0.7026, 0.8111], ["Al", 0.3271, 0.8591, 0.7484], ["O", 0.556, 0.1342, 0.8891], ["O", 0.824, 0.7281, 0.8769], ["Mg", 0.3447, 0.3282, 0.8567], ["O", 0.8276, 0.1641, 0.6558], ["O", 0.2336, 0.6885, 0.8535], ["O", 0.8201, 0.6537, 0.9605], ["Al", 0.5285, 0.8657, 0.9457], ["O", 0.3585, 0.0392, 0.7516], ["O", 0.9829, 0.9876, 0.9596], ["O", 0.3542, 0.5072, 0.7548], ["O", 0.1631, 0.3715, 0.8607], ["O", 0.6166, 0.4685, 0.9088], ["O", 0.0867, 0.8398, 0.8478], ["Al", 0.547, 0.9639, 0.8914], ["Al", 0.8517, 0.0731, 0.8336], ["Al", 0.6676, 0.6825, 0.6815], ["O", 0.009, 0.4924, 0.9621], ["Al", 0.2322, 0.7509, 0.9343], ["O", 0.8248, 0.8523, 0.699], ["Al", 0.1926, 0.5118, 0.7442], ["Al", 0.3167, 0.3148, 0.9437], ["Mg", 0.3266, 0.0159, 0.6883], ["Al", 0.6734, 0.1785, 0.6837], ["Al", 0.5012, 0.8865, 0.8235]]}, "structure_after_r2scan": {"lattice_angstrom": [[9.228, 5.328, 0.0], [-9.228, 5.328, 0.0], [0.0, 0.0, 44.254]], "sites_fractional": [["Si", 0.0011, 0.5035, 0.6202], ["Si", 0.1647, 0.8359, 0.6204], ["Si", 0.9994, 0.0016, 0.6186], ["Si", 0.1677, 0.3363, 0.62], ["Si", 0.3369, 0.6728, 0.6198], ["Si", 0.3343, 0.1683, 0.6204], ["Si", 0.5028, 0.5051, 0.6192], ["Si", 0.6685, 0.8363, 0.6176], ["Si", 0.5016, 0.0015, 0.6197], ["Si", 0.6673, 0.3336, 0.6195], ["Si", 0.8335, 0.6708, 0.6191], ["Si", 0.8331, 0.1675, 0.6184], ["C", 0.1681, 0.6701, 0.6061], ["C", 0.3339, 0.0011, 0.6062], ["C", 0.1677, 0.1687, 0.6058], ["C", 0.3345, 0.5036, 0.6059], ["C", 0.5016, 0.8364, 0.6048], ["C", 0.5007, 0.3357, 0.6059], ["C", 0.6678, 0.6692, 0.6044], ["C", 0.8348, 0.0027, 0.6043], ["C", 0.6667, 0.1678, 0.6051], ["C", 0.8337, 0.5026, 0.6059], ["C", 0.0003, 0.8356, 0.6051], ["C", 0.0004, 0.3358, 0.6057], ["Si", 0.1669, 0.6673, 0.5629], ["Si", 0.3333, 1.0, 0.5629], ["Si", 0.1669, 0.167, 0.5628], ["Si", 0.3334, 0.5007, 0.5628], ["Si", 0.4999, 0.8338, 0.5623], ["Si", 0.4999, 0.3337, 0.5628], ["Si", 0.6668, 0.6668, 0.5621], ["Si", 0.8337, 0.0006, 0.562], ["Si", 0.6664, 0.1667, 0.5624], ["Si", 0.8333, 0.5004, 0.5628], ["Si", 0.0002, 0.8336, 0.5624], ["Si", 0.0001, 0.3339, 0.5627], ["C", 0.1667, 0.5, 0.5482], ["C", 0.3333, 0.8333, 0.5482], ["C", 0.1667, 1.0, 0.5482], ["C", 0.3333, 0.3333, 0.5482], ["C", 0.5, 0.6667, 0.5482], ["C", 0.5, 0.1667, 0.5482], ["C", 0.6667, 0.5, 0.5482], ["C", 0.8333, 0.8333, 0.5482], ["C", 0.6667, 1.0, 0.5482], ["C", 0.8333, 0.3333, 0.5482], ["C", 0.0, 0.6667, 0.5482], ["C", 0.0, 0.1667, 0.5482], ["Si", 0.1667, 0.5, 0.5055], ["Si", 0.3333, 0.8333, 0.5055], ["Si", 0.1667, 1.0, 0.5055], ["Si", 0.3333, 0.3333, 0.5055], ["Si", 0.5, 0.6667, 0.5055], ["Si", 0.5, 0.1667, 0.5055], ["Si", 0.6667, 0.5, 0.5055], ["Si", 0.8333, 0.8333, 0.5055], ["Si", 0.6667, 1.0, 0.5055], ["Si", 0.8333, 0.3333, 0.5055], ["Si", 0.0, 0.6667, 0.5055], ["Si", 0.0, 0.1667, 0.5055], ["C", 0.1667, 0.6667, 0.4912], ["C", 0.3333, 0.0, 0.4912], ["C", 0.1667, 0.1667, 0.4912], ["C", 0.3333, 0.5, 0.4912], ["C", 0.5, 0.8333, 0.4912], ["C", 0.5, 0.3333, 0.4912], ["C", 0.6667, 0.6667, 0.4912], ["C", 0.8333, 0.0, 0.4912], ["C", 0.6667, 0.1667, 0.4912], ["C", 0.8333, 0.5, 0.4912], ["C", 0.0, 0.8333, 0.4912], ["C", 0.0, 0.3333, 0.4912], ["Si", 0.1667, 0.6667, 0.4485], ["Si", 0.3333, 0.0, 0.4485], ["Si", 0.1667, 0.1667, 0.4485], ["Si", 0.3333, 0.5, 0.4485], ["Si", 0.5, 0.8333, 0.4485], ["Si", 0.5, 0.3333, 0.4485], ["Si", 0.6667, 0.6667, 0.4485], ["Si", 0.8333, 0.0, 0.4485], ["Si", 0.6667, 0.1667, 0.4485], ["Si", 0.8333, 0.5, 0.4485], ["Si", 0.0, 0.8333, 0.4485], ["Si", 0.0, 0.3333, 0.4485], ["C", 1.0, 0.5, 0.4345], ["C", 0.1667, 0.8333, 0.4345], ["C", 0.0, 0.0, 0.4345], ["C", 0.1667, 0.3333, 0.4345], ["C", 0.3333, 0.6667, 0.4345], ["C", 0.3333, 0.1667, 0.4345], ["C", 0.5, 0.5, 0.4345], ["C", 0.6667, 0.8333, 0.4345], ["C", 0.5, 1.0, 0.4345], ["C", 0.6667, 0.3333, 0.4345], ["C", 0.8333, 0.6667, 0.4345], ["C", 0.8333, 0.1667, 0.4345], ["Si", 1.0, 0.5, 0.3917], ["Si", 0.1667, 0.8333, 0.3917], ["Si", 0.0, 0.0, 0.3917], ["Si", 0.1667, 0.3333, 0.3917], ["Si", 0.3333, 0.6667, 0.3917], ["Si", 0.3333, 0.1667, 0.3917], ["Si", 0.5, 0.5, 0.3917], ["Si", 0.6667, 0.8333, 0.3917], ["Si", 0.5, 1.0, 0.3917], ["Si", 0.6667, 0.3333, 0.3917], ["Si", 0.8333, 0.6667, 0.3917], ["Si", 0.8333, 0.1667, 0.3917], ["C", 0.1667, 0.6667, 0.3774], ["C", 0.3333, 0.0, 0.3774], ["C", 0.1667, 0.1667, 0.3774], ["C", 0.3333, 0.5, 0.3774], ["C", 0.5, 0.8333, 0.3774], ["C", 0.5, 0.3333, 0.3774], ["C", 0.6667, 0.6667, 0.3774], ["C", 0.8333, 0.0, 0.3774], ["C", 0.6667, 0.1667, 0.3774], ["C", 0.8333, 0.5, 0.3774], ["C", 0.0, 0.8333, 0.3774], ["C", 0.0, 0.3333, 0.3774], ["H", 0.1667, 0.6667, 0.3532], ["H", 0.3333, 0.0, 0.3532], ["H", 0.1667, 0.1667, 0.3532], ["H", 0.3333, 0.5, 0.3532], ["H", 0.5, 0.8333, 0.3532], ["H", 0.5, 0.3333, 0.3532], ["H", 0.6667, 0.6667, 0.3532], ["H", 0.8333, 0.0, 0.3532], ["H", 0.6667, 0.1667, 0.3532], ["H", 0.8333, 0.5, 0.3532], ["H", 0.0, 0.8333, 0.3532], ["H", 0.0, 0.3333, 0.3532], ["Si", 0.9999, 0.493, 0.9987], ["Si", 0.1644, 0.8263, 0.0001], ["Si", 0.996, 0.996, 0.9976], ["Si", 0.168, 0.3315, 0.9992], ["Si", 0.3327, 0.6699, 0.9997], ["Si", 0.3312, 0.162, 0.9989], ["Si", 0.4954, 0.4937, 0.9999], ["Si", 0.6635, 0.8286, 0.0006], ["Si", 0.5016, 0.0008, 0.0009], ["Si", 0.6645, 0.3312, 0.0011], ["Si", 0.8305, 0.6609, 0.9991], ["Si", 0.8317, 0.1666, 0.0009], ["C", 0.1641, 0.6618, 0.0142], ["C", 0.3311, 0.9961, 0.0132], ["C", 0.164, 0.1618, 0.0131], ["C", 0.3334, 0.5014, 0.0132], ["C", 0.4994, 0.8327, 0.0149], ["C", 0.4965, 0.3293, 0.0145], ["C", 0.6645, 0.6611, 0.0134], ["C", 0.8319, 0.9971, 0.0136], ["C", 0.6655, 0.1668, 0.0152], ["C", 0.8341, 0.4976, 0.0136], ["C", 0.9975, 0.8298, 0.0125], ["C", 0.0016, 0.3303, 0.0142], ["Si", 0.1661, 0.6654, 0.0567], ["Si", 0.3328, 0.9996, 0.0565], ["Si", 0.1656, 0.1654, 0.0561], ["Si", 0.3335, 0.5007, 0.0564], ["Si", 0.4998, 0.8333, 0.0571], ["Si", 0.499, 0.3324, 0.0569], ["Si", 0.6661, 0.6652, 0.0566], ["Si", 0.8336, 0.9998, 0.0565], ["Si", 0.6664, 0.1669, 0.0573], ["Si", 0.8339, 0.4998, 0.0565], ["Si", 0.9993, 0.8328, 0.0562], ["Si", 0.0007, 0.333, 0.0567], ["C", 0.1667, 0.5, 0.071], ["C", 0.3333, 0.8333, 0.071], ["C", 0.1667, 1.0, 0.071], ["C", 0.3333, 0.3333, 0.071], ["C", 0.5, 0.6667, 0.071], ["C", 0.5, 0.1667, 0.071], ["C", 0.6667, 0.5, 0.071], ["C", 0.8333, 0.8333, 0.071], ["C", 0.6667, 1.0, 0.071], ["C", 0.8333, 0.3333, 0.071], ["C", 0.0, 0.6667, 0.071], ["C", 0.0, 0.1667, 0.071], ["Si", 0.1667, 0.5, 0.1138], ["Si", 0.3333, 0.8333, 0.1138], ["Si", 0.1667, 1.0, 0.1138], ["Si", 0.3333, 0.3333, 0.1138], ["Si", 0.5, 0.6667, 0.1138], ["Si", 0.5, 0.1667, 0.1138], ["Si", 0.6667, 0.5, 0.1138], ["Si", 0.8333, 0.8333, 0.1138], ["Si", 0.6667, 1.0, 0.1138], ["Si", 0.8333, 0.3333, 0.1138], ["Si", 0.0, 0.6667, 0.1138], ["Si", 0.0, 0.1667, 0.1138], ["C", 0.1667, 0.6667, 0.128], ["C", 0.3333, 0.0, 0.128], ["C", 0.1667, 0.1667, 0.128], ["C", 0.3333, 0.5, 0.128], ["C", 0.5, 0.8333, 0.128], ["C", 0.5, 0.3333, 0.128], ["C", 0.6667, 0.6667, 0.128], ["C", 0.8333, 0.0, 0.128], ["C", 0.6667, 0.1667, 0.128], ["C", 0.8333, 0.5, 0.128], ["C", 0.0, 0.8333, 0.128], ["C", 0.0, 0.3333, 0.128], ["Si", 0.1667, 0.6667, 0.1707], ["Si", 0.3333, 0.0, 0.1707], ["Si", 0.1667, 0.1667, 0.1707], ["Si", 0.3333, 0.5, 0.1707], ["Si", 0.5, 0.8333, 0.1707], ["Si", 0.5, 0.3333, 0.1707], ["Si", 0.6667, 0.6667, 0.1707], ["Si", 0.8333, 0.0, 0.1707], ["Si", 0.6667, 0.1667, 0.1707], ["Si", 0.8333, 0.5, 0.1707], ["Si", 0.0, 0.8333, 0.1707], ["Si", 0.0, 0.3333, 0.1707], ["C", 1.0, 0.5, 0.1848], ["C", 0.1667, 0.8333, 0.1848], ["C", 0.0, 0.0, 0.1848], ["C", 0.1667, 0.3333, 0.1848], ["C", 0.3333, 0.6667, 0.1848], ["C", 0.3333, 0.1667, 0.1848], ["C", 0.5, 0.5, 0.1848], ["C", 0.6667, 0.8333, 0.1848], ["C", 0.5, 1.0, 0.1848], ["C", 0.6667, 0.3333, 0.1848], ["C", 0.8333, 0.6667, 0.1848], ["C", 0.8333, 0.1667, 0.1848], ["Si", 1.0, 0.5, 0.2276], ["Si", 0.1667, 0.8333, 0.2276], ["Si", 0.0, 0.0, 0.2276], ["Si", 0.1667, 0.3333, 0.2276], ["Si", 0.3333, 0.6667, 0.2276], ["Si", 0.3333, 0.1667, 0.2276], ["Si", 0.5, 0.5, 0.2276], ["Si", 0.6667, 0.8333, 0.2276], ["Si", 0.5, 1.0, 0.2276], ["Si", 0.6667, 0.3333, 0.2276], ["Si", 0.8333, 0.6667, 0.2276], ["Si", 0.8333, 0.1667, 0.2276], ["C", 0.1667, 0.6667, 0.2418], ["C", 0.3333, 0.0, 0.2418], ["C", 0.1667, 0.1667, 0.2418], ["C", 0.3333, 0.5, 0.2418], ["C", 0.5, 0.8333, 0.2418], ["C", 0.5, 0.3333, 0.2418], ["C", 0.6667, 0.6667, 0.2418], ["C", 0.8333, 0.0, 0.2418], ["C", 0.6667, 0.1667, 0.2418], ["C", 0.8333, 0.5, 0.2418], ["C", 0.0, 0.8333, 0.2418], ["C", 0.0, 0.3333, 0.2418], ["H", 0.1667, 0.6667, 0.266], ["H", 0.3333, 0.0, 0.266], ["H", 0.1667, 0.1667, 0.266], ["H", 0.3333, 0.5, 0.266], ["H", 0.5, 0.8333, 0.266], ["H", 0.5, 0.3333, 0.266], ["H", 0.6667, 0.6667, 0.266], ["H", 0.8333, 0.0, 0.266], ["H", 0.6667, 0.1667, 0.266], ["H", 0.8333, 0.5, 0.266], ["H", 0.0, 0.8333, 0.266], ["H", 0.0, 0.3333, 0.266], ["Mg", 0.8719, 0.0642, 0.9376], ["O", 0.6713, 0.9973, 0.6991], ["O", 0.6683, 0.5289, 0.704], ["O", 0.676, 0.9872, 0.9194], ["O", 0.3427, 0.7034, 0.9625], ["O", 0.7188, 0.5897, 0.8048], ["Mg", 0.1664, 0.1668, 0.683], ["Al", 0.9711, 0.6914, 0.7455], ["O", 0.1913, 0.3368, 0.9628], ["Al", 0.1684, 0.1904, 0.7997], ["Al", 0.9956, 0.8426, 0.6849], ["O", 0.8239, 0.0337, 0.7563], ["Mg", 0.8491, 0.3503, 0.7455], ["Mg", 0.6657, 0.5304, 0.7494], ["O", 0.1775, 0.863, 0.9067], ["O", 0.1761, 0.5147, 0.7059], ["O", 0.3532, 0.8976, 0.8156], ["Al", 0.7923, 0.7675, 0.7903], ["Al", 0.7326, 0.2758, 0.875], ["O", 0.8241, 0.1732, 0.9648], ["Al", 0.9373, 0.8607, 0.8559], ["O", 0.335, 0.168, 0.6575], ["Al", 0.6609, 0.487, 0.9456], ["Mg", 0.1517, 0.9768, 0.7558], ["Al", 0.0222, 0.3425, 0.8357], ["Mg", 0.3927, 0.6294, 0.8596], ["O", 0.9735, 0.0405, 0.8693], ["Mg", 0.8287, 0.5023, 0.6834], ["O", 0.1613, 0.1872, 0.7574], ["O", 0.1028, 0.597, 0.9098], ["O", 0.9888, 0.9972, 0.6563], ["Al", 0.5176, 0.1823, 0.7445], ["O", 0.5255, 0.1748, 0.7043], ["O", 0.333, 0.1689, 0.9616], ["O", 0.4037, 0.8256, 0.9143], ["Al", 0.9914, 0.1692, 0.7425], ["O", 0.1687, 0.3392, 0.657], ["Al", 0.0934, 0.2157, 0.8884], ["O", 0.5092, 0.0003, 0.6575], ["O", 0.6796, 0.0057, 0.8115], ["O", 0.2634, 0.2393, 0.9056], ["O", 0.824, 0.3222, 0.7023], ["O", 0.6751, 0.8405, 0.6548], ["O", 0.5148, 0.0053, 0.9638], ["O", 0.5147, 0.5191, 0.6566], ["O", 0.348, 0.8368, 0.7064], ["O", 0.3161, 0.1148, 0.8553], ["Mg", 0.3431, 0.5117, 0.6838], ["Mg", 0.3305, 0.0793, 0.8973], ["Al", 0.9885, 0.4123, 0.9257], ["O", 0.329, 0.3378, 0.8112], ["Mg", 0.8238, 0.4854, 0.8128], ["O", 0.4989, 0.3322, 0.7546], ["Mg", 0.0021, 0.8223, 0.9399], ["O", 0.0088, 0.1918, 0.8128], ["Al", 0.8338, 0.0053, 0.6792], ["O", 0.8137, 0.339, 0.9103], ["O", 0.8446, 0.2158, 0.8529], ["O", 0.2738, 0.6619, 0.7662], ["O", 0.6703, 0.1925, 0.7626], ["O", 0.9862, 0.6844, 0.7052], ["O", 0.5076, 0.5192, 0.8582], ["O", 0.1439, 0.7842, 0.759], ["O", 0.649, 0.8204, 0.9641], ["Al", 0.2475, 0.9761, 0.8288], ["O", 0.5432, 0.8509, 0.8608], ["O", 0.0022, 0.5077, 0.6572], ["Al", 0.6743, 0.5354, 0.874], ["O", 0.1544, 0.8098, 0.9629], ["O", 0.8308, 0.6801, 0.6566], ["O", 0.4921, 0.47, 0.9616], ["O", 0.1525, 0.8369, 0.6578], ["Al", 0.3404, 0.3306, 0.7439], ["Mg", 0.165, 0.6755, 0.684], ["Mg", 0.5058, 0.3412, 0.6833], ["O", 0.6675, 0.3242, 0.6568], ["Mg", 0.1922, 0.673, 0.8099], ["O", 0.1425, 0.9876, 0.7059], ["O", 0.1636, 0.0249, 0.8011], ["O", 0.0086, 0.4796, 0.8166], ["Mg", 0.0056, 0.343, 0.6828], ["O", 0.007, 0.2562, 0.9161], ["O", 0.9162, 0.8102, 0.7607], ["Al", 0.1384, 0.7263, 0.8775], ["O", 0.3317, 0.3322, 0.7048], ["O", 0.8462, 0.8838, 0.823], ["O", 0.9833, 0.1533, 0.7028], ["Mg", 0.694, 0.8529, 0.731], ["O", 0.6615, 0.3372, 0.9637], ["O", 0.5187, 0.8746, 0.7593], ["Al", 0.4538, 0.6819, 0.7707], ["O", 0.6329, 0.7046, 0.7651], ["Al", 0.4978, 0.8406, 0.6834], ["Al", 0.6758, 0.0375, 0.7725], ["Mg", 0.5127, 0.5198, 0.8137], ["O", 0.5296, 0.7024, 0.7015], ["O", 0.0263, 0.3441, 0.7531], ["O", 0.8469, 0.5191, 0.7596], ["Mg", 0.6754, 0.1823, 0.9391], ["O", 0.7237, 0.4135, 0.8538], ["O", 0.349, 0.6892, 0.6572], ["O", 0.4521, 0.6868, 0.8116], ["Al", 0.3286, 0.8458, 0.7479], ["O", 0.558, 0.1228, 0.8886], ["O", 0.825, 0.7114, 0.8777], ["Mg", 0.344, 0.3123, 0.8559], ["O", 0.8269, 0.1572, 0.656], ["O", 0.2341, 0.6715, 0.8545], ["O", 0.8181, 0.6481, 0.9608], ["Al", 0.5268, 0.8592, 0.946], ["O", 0.3619, 0.0259, 0.7525], ["O", 0.9817, 0.981, 0.9599], ["O", 0.353, 0.4937, 0.755], ["O", 0.1638, 0.3542, 0.8604], ["O", 0.6132, 0.4553, 0.909], ["O", 0.0864, 0.8233, 0.8482], ["Al", 0.5491, 0.9527, 0.8913], ["Al", 0.8506, 0.0555, 0.8336], ["Al", 0.6684, 0.6733, 0.6813], ["O", 0.0072, 0.4853, 0.9624], ["Al", 0.2312, 0.7457, 0.9344], ["O", 0.8255, 0.8432, 0.699], ["Al", 0.1918, 0.4996, 0.7446], ["Al", 0.3173, 0.3078, 0.9439], ["Mg", 0.3277, 0.0058, 0.6874], ["Al", 0.673, 0.1688, 0.6835], ["Al", 0.5016, 0.8715, 0.8238]]}, "definitions": "The barrier for holes is the channel's valence edge less the insulator's, and that for electrons is the insulator's conduction edge less the channel's. By our own rule, the glass's valence edge passes over one filled level for every 20 anions, which in oxides usually puts it 0.2 to 0.7 eV under the highest, and with nitrogen can put it further. Its conduction edge passes over up to as many empty levels that are spread over fewer than ten atoms.", "run_times": ["r²SCAN and HSE06 on the channel's crystal (8 atoms): 8 s on 16 vCPUs (Intel Xeon).", "melt, quench and vibrations of the glass with PET-MAD, 6 runs (131 atoms): 1,795 to 3,274 s each on 4 vCPUs (AMD EPYC, Intel Xeon).", "r²SCAN relaxation of the glass in the DFT code, 6 runs (131 atoms): 74 to 202 s each on 16 vCPUs (AMD EPYC, Intel Xeon).", "levels of the glass in the DFT code, once with HSE06 and twice with dielectric-dependent PBE0, 6 runs (131 atoms): 227 to 406 s each on 16 vCPUs (AMD EPYC).", "melt and quench of the insulator on the channel with PET-MAD, 10 runs (295 atoms): 1,283 to 3,358 s each on 16 vCPUs (AMD EPYC).", "r²SCAN relaxation of the stack in the DFT code, 10 runs (391 atoms): 166 to 356 s each on 16 vCPUs (Intel Xeon)."]}